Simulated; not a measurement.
{"formula": "BaAuScTe3", "space_group": "Pnma", "property": "band gap", "method": {"name": "HSE06, without phonons or spin–orbit coupling, but for the values that name the coupling", "program": "dft", "known_error": "In our tests on 27 semiconductors to which it gave under 1 eV, HSE06 missed the measured gap by 0.2 eV on average."}, "notes": ["The change that spin–orbit coupling makes to the gap is from HSE06 made self-consistent with it.", "In our tests on 16 gaps under 4 eV, HSE06 with the coupling was 0.2 eV narrower than measured on average, and it can be 1 eV narrower in an ionic crystal."], "caution": "The crystal's structure or ground state is in some doubt; see the notes after the results.", "structure": {"cell": {"a": 14.691, "b": 4.366, "c": 11.362}, "sites": [["Ba", "4c", 0.2224, 0.25, 0.0491], ["Au", "4c", 0.4909, 0.25, 0.5869], ["Sc", "4c", 0.0154, 0.25, 0.3328], ["Te", "4c", 0.0972, 0.25, 0.5677], ["Te", "4c", 0.3581, 0.25, 0.7635], ["Te", "4c", 0.3911, 0.25, 0.3634]], "relaxed_in": "r²SCAN+rVV10", "starting_structure": "a calculated one from the Open Quantum Materials Database"}, "values": {"band_gap_eV": 0.87, "gap_type": "direct", "valence_top_at": "Γ", "conduction_bottom_at": "Γ", "least_direct_gap_eV": 0.87, "band_gap_with_spin_orbit_eV": 0.73, "least_direct_gap_with_spin_orbit_eV": 0.73}, "ground_state": {"method": "r²SCAN+rVV10", "program": "dft", "energy_above_hull_meV_per_atom": 13, "band_gap_eV": 0.49, "band_gap_with_spin_orbit_eV": 0.38, "magnetic_order": "none"}, "notes_on_the_results": {"notes": ["The coupling changes the ground state's gap by at most a third, and on average narrows its direct gaps by under a third of the least one, so the bands are taken not to be inverted by it.", "The remaining notes are on the crystal's structure and ground state.", "The ground state's band edges weren't searched for again with spin–orbit coupling, so its gap with that may be too wide."]}, "run_times": {"this_property": ["HSE06 single point with band energies, 2 runs (24 atoms, bands at 2 k-points): 62 s (12 k-points) and 99 s (24 k-points) on 32 vCPUs (Intel Xeon).", "HSE06+SOC single point (24 atoms, 24 k-points): 14 min on 32 vCPUs (Intel Xeon).", "Together these used 8.6 vCPU-hours."]}}